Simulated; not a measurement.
{"formula": "BiCoIrO6", "space_group": "P4_2nm", "property": "band gap", "method": {"name": "HSE06, without phonons or spin–orbit coupling", "program": "dft", "known_error": "In our tests on 44 magnetic insulators of 3d metals, HSE06 missed the measured gap, mostly an edge of absorption, by 0.7 eV on average, and was usually too wide."}, "notes": ["Those differ slightly, which adds to the error of any difference between the runs, and can by itself fail a check.", "Whether the gap is direct is judged in the zone of the magnetic cell, which is twice as large as the crystal's primitive cell and folds its bands.", "Spin–orbit coupling, which is left out, may narrow or close this gap.", "In our tests on 266 insulators with bismuth, it took 0.45 eV off the gap in the median, and up to 1.7.", "An atomic sphere holds only a third to three quarters of a 4d or 5d ion's spin.", "The remaining notes are on the crystal's structure and ground state.", "The magnetic orders were compared without spin–orbit coupling, which is strong on Ir, and can change which is lowest.", "r²SCAN+U can choose the wrong magnetic order, or give one to a crystal that really has none."], "caution": "Some of these results are doubtful; see the notes after them.", "structure": {"cell": {"a": 4.684, "c": 9.66}, "sites": [["Bi", "2a", 0, 0, 0], ["Co", "2a", 0, 0, 0.3309], ["Ir", "2a", 0, 0, 0.6679], ["O", "4c", 0.1796, 0.1796, 0.5051], ["O", "4c", 0.1938, 0.1938, 0.8187], ["O", "4c", 0.2091, 0.2091, 0.1714]], "relaxed_in": "r²SCAN+U (U = 2.3 eV on Co)", "starting_structure": "a calculated one from the Alexandria database"}, "values": {"band_gap_eV": 0.91, "gap_type": "indirect", "least_direct_gap_eV": 1.03, "band_gap_with_spin_orbit_eV": null, "sizes_of_the_largest_moments_within_atomic_spheres_μB": {"Co": 2.58, "Ir": 0.85, "O": 0.12}}, "ground_state": {"method": "r²SCAN+U", "program": "dft", "energy_above_hull_meV_per_atom": 23, "band_gap_eV": 0.23, "band_gap_with_spin_orbit_eV": 0.26, "magnetic_order": "antiferromagnetic"}, "notes_on_the_results": {"notes": ["HSE06 can hold up moments and open a false gap in a compound of a 4d or 5d metal that is really a metal, as many ruthenates and molybdates are.", "HSE06 with spin–orbit coupling isn't set up here for magnets. The change that the coupling makes in r²SCAN+U would leave a gap of 0.94 eV, but what it does to this partly filled shell there needn't hold in HSE06.", "The remaining notes are on the crystal's structure and ground state.", "The ground state's band edges weren't searched for again with spin–orbit coupling, so its gap with that may be too wide."]}, "run_times": {"this_property": ["HSE06 single point with band energies, 2 runs (36 atoms, 32 k-points, bands at 3 k-points, spin-polarised): 2.1 min each on 32 vCPUs (AMD EPYC).", "PBEsol+U single point, 6 runs (36 atoms, 9 k-points, spin-polarised): 20 to 28 s each on 4 vCPUs (AMD EPYC), summing to 2.3 min.", "PBEsol+U search for the lowest filling of the orbitals (36 atoms, 9 k-points, spin-polarised, light settings): 6.4 min on 4 vCPUs (AMD EPYC).", "HSE06 single point with band energies (36 atoms, 32 k-points, bands at 3 k-points, spin-polarised): 5.9 min on 32 vCPUs (AMD EPYC).", "Together these used 6.0 vCPU-hours."]}}